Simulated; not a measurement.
{"formula": "Ba2SrBN3", "space_group": "P4/mmm", "property": "phonon spectrum", "method": {"name": "harmonic phonons by finite displacements in r²SCAN", "program": "Our DFT code for the forces and phonopy 4.13 for the interpolation, with our own scripts for the force constants and sums", "known_error": "In our tests of r²SCAN, 11 of 136 crystals with a measured structure had an imaginary mode, and in 7 crystals whose lowest mode was at 20i to 73i cm⁻¹, VASP's lay within 9 cm⁻¹ of it."}, "notes": ["The force constants are from frozen waves at 10 distinct wavevectors, on a superlattice that is at least 16 Å across.", "The LO–TO splitting is from Born charges and ε∞ found by perturbation theory in our DFT code with r²SCAN.", "The optical frequencies at Γ are without the shift of the longitudinal modes.", "The zone's boundary is listed only where a wave doubles the cell.", "The dispersion's lines are in the reciprocal axes of the conventional cell, and run from Γ up to the wave that doubles the primitive cell. A point with * is interpolated, which is least sure for the lowest branches, and can make a real mode imaginary. At ζ = 0 the longitudinal modes have their shift for that direction.", "A negative frequency is an imaginary one.", "The remaining notes are on the crystal's structure and ground state.", "The gap in r²SCAN is typically 20 to 30% too narrow, by our tests."], "caution": "Some of these results are doubtful; see the notes after them.", "values": {"has_imaginary_modes": true, "most_imaginary_frequency_cm-1": -126, "most_imaginary_at": "Z", "highest_frequency_cm-1": 1713, "optical_frequencies_at_gamma_cm-1": [-118, -118, 50, 50, 70, 98, 98, 156, 169, 197, 197, 199, 199, 440, 603, 603, 1010, 1674], "highest_longitudinal_frequency_at_gamma_cm-1": 1711, "frequencies_at_zone_boundary_cm-1": {"Z": [-126, -126, 10, 10, 50, 50, 78, 90, 97, 97, 147, 197, 197, 200, 200, 212, 553, 603, 603, 1009, 1713], "X": [28, 65, 70, 74, 74, 79, 109, 110, 131, 143, 172, 229, 237, 271, 311, 314, 443, 603, 608, 1010, 1616], "A": [31, 31, 99, 99, 100, 102, 102, 102, 103, 119, 218, 218, 224, 224, 242, 242, 431, 604, 604, 1008, 1626], "M": [39, 39, 51, 52, 100, 100, 100, 100, 116, 141, 218, 218, 224, 224, 244, 244, 393, 604, 604, 1009, 1624], "R": [59, 71, 73, 74, 77, 79, 82, 109, 118, 159, 162, 229, 237, 264, 320, 332, 461, 603, 609, 1009, 1618]}, "dispersion_cm-1": {"(ζ, 0, 0)": {"ζ = 0": [-118, 0, 0, 0, 49, 49, 70, 92, 98, 100, 156, 169, 197, 197, 199, 338, 440, 603, 609, 1010, 1674], "ζ = 1/8*": [-107, 5, 28, 45, 48, 54, 87, 98, 104, 143, 150, 180, 203, 203, 217, 339, 441, 603, 609, 1010, 1664], "ζ = 1/4*": [-72, 18, 50, 52, 63, 88, 96, 106, 109, 141, 163, 213, 218, 245, 249, 338, 442, 603, 609, 1009, 1641], "ζ = 3/8*": [27, 36, 59, 68, 70, 89, 109, 112, 120, 140, 170, 224, 231, 267, 289, 329, 443, 603, 608, 1010, 1623], "ζ = 1/2": [28, 65, 70, 74, 74, 79, 109, 110, 131, 143, 172, 229, 237, 271, 311, 314, 443, 603, 608, 1010, 1616]}, "(ζ, ζ, 0)": {"ζ = 0": [-118, 0, 0, 0, 49, 49, 70, 92, 98, 100, 156, 169, 197, 197, 199, 338, 440, 603, 609, 1010, 1674], "ζ = 1/8*": [-70, 15, 46, 47, 61, 63, 92, 97, 120, 147, 147, 195, 207, 208, 227, 333, 440, 603, 608, 1010, 1656], "ζ = 1/4": [-9, 39, 45, 80, 81, 88, 101, 108, 138, 149, 182, 214, 221, 249, 250, 307, 431, 604, 607, 1010, 1631], "ζ = 3/8*": [25, 33, 55, 70, 95, 95, 101, 112, 124, 142, 217, 225, 229, 240, 242, 264, 407, 604, 605, 1010, 1623], "ζ = 1/2": [39, 39, 51, 52, 100, 100, 100, 100, 116, 141, 218, 218, 224, 224, 244, 244, 393, 604, 604, 1009, 1624]}, "(0, 0, ζ)": {"ζ = 0": [-118, -118, 0, 0, 0, 49, 49, 98, 98, 109, 169, 180, 197, 197, 199, 199, 554, 603, 603, 1010, 1711], "ζ = 1/8*": [-119, -119, 5, 5, 25, 49, 49, 98, 98, 107, 161, 189, 197, 197, 199, 199, 554, 603, 603, 1010, 1712], "ζ = 1/4*": [-122, -122, 8, 8, 48, 49, 49, 98, 98, 103, 153, 197, 197, 200, 200, 201, 553, 603, 603, 1010, 1712], "ζ = 3/8*": [-125, -125, 10, 10, 49, 49, 67, 96, 98, 98, 149, 197, 197, 200, 200, 209, 553, 603, 603, 1009, 1713], "ζ = 1/2": [-126, -126, 10, 10, 50, 50, 78, 90, 97, 97, 147, 197, 197, 200, 200, 212, 553, 603, 603, 1009, 1713]}}, "density_of_states": {"bin_width_cm-1": 100, "percent_of_modes": [30, 20, 21, 3, 4, 0, 10, 0, 0, 0, 5, 0, 0, 0, 0, 0, 5, 0], "percent_imaginary": 2.3}, "mean_frequency_cm-1": null, "zero_point_energy_meV_per_atom": null, "vibrational_entropy_J_per_K_mol_atoms": null, "isochoric_heat_capacity_J_per_K_mol_atoms": null}, "structure": {"cell": {"a": 4.027, "c": 8.561}, "sites": [["Ba", "2g", 0, 0, 0.2906], ["Sr", "1c", 0.5, 0.5, 0], ["B", "1d", 0.5, 0.5, 0.5], ["N", "1a", 0, 0, 0], ["N", "2h", 0.5, 0.5, 0.342]], "relaxed_in": "r²SCAN", "starting_structure": "a calculated one, made by putting other elements into a structure from the Materials Project or the Crystallography Open Database and relaxing it with the learned potential PET-OMat"}, "ground_state": {"method": "r²SCAN", "program": "our DFT code", "energy_above_hull_meV_per_atom": 11, "magnetic_order": "none"}, "notes_on_the_results": {"notes": ["There are imaginary modes at 5 of the 10 wavevectors that were calculated. The lowest calculated mode is 126i cm⁻¹ at Z. It has 92% of its kinetic energy on N, and moves the atoms mostly perpendicular to c. N moves furthest. So the crystal would distort at 0 K, unless zero-point motion prevents it. Heat can make such a structure stable, which harmonic phonons can't show.", "The sums over the modes don't count as values, since they need every mode to be real. With every imaginary mode, which is 2.3% of all, taken as a real one of the same size, the sums over the zone give a mean frequency of 313 cm⁻¹, a zero-point energy of 58.2 meV per atom, and at 298 K an entropy of 31.6 and a heat capacity of 20.3 J/(K·mol of atoms). The lowest gap in the spectrum runs from 339 to 393 cm⁻¹."]}, "run_times": {"this_property": ["Our DFT code, r²SCAN single point, 11 runs (7 atoms, 256 k-points): 11 to 28 s each on 4 vCPUs (AMD EPYC), summing to 4.6 min.", "Our DFT code, r²SCAN single point, 38 runs: from 11 s (14 atoms, 128 k-points) to 33 s (28 atoms, 64 k-points) on 16 vCPUs (AMD EPYC), summing to 14 min.", "Our DFT code, r²SCAN DFPT permittivity and Born charges with their ground state (7 atoms, 192 k-points, further k-points of its own for the field's response): 17 s on 16 vCPUs (AMD EPYC).", "phonopy, phonon spectrum and thermal properties from given force constants (7 atoms): 2 s on 4 vCPUs (AMD EPYC).", "phonopy, phonon density of states from given force constants (7 atoms): 2 s on 4 vCPUs (AMD EPYC).", "phonopy, phonon dispersion from given force constants (7 atoms): 2 s on 4 vCPUs (AMD EPYC).", "Together these used 4.0 vCPU-hours."]}}